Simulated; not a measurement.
{"formula": "FePt", "space_group": "Pmma", "property": "magnetocrystalline anisotropy and orbital moments", "method": {"name": "r²SCAN with spin–orbit coupling, in the projected form, by second variation, summed by tetrahedra", "program": "dft", "known_error": "On 20 ferromagnetic metals in our tests, given their measured structures and orders, it had the measured easy direction for 16 and the anisotropy constant within a factor of two for 10, but another order can reverse its sign. r²SCAN has no unique form for spins that can tilt. On 60 random magnets with small cells, in the DFT code but with smearing, older PAW data and coarser k-meshes, the spin–orbit part in its multicollinear form, which we trust less, differed from the projected form's by a median of 21%, and had the other sign for 6. In the projected form, second variation came within 10% of self-consistent runs for 56 of the 58 of those that had both."}, "notes": ["The anisotropy field is 2K/M, the magnetic hardness is √(K/μ₀M²), and the bound on the energy product is for a coercivity as large as that field.", "With so heavy an element, second variation can be a third off a self-consistent result.", "The anisotropy is for 0 K, and includes the dipolar energy. We haven't tested the orbital moments against measurements.", "The remaining notes are on the crystal's structure and ground state.", "r²SCAN puts the magnetic metals Cr, Fe and Co too low in energy beside many of their compounds, so one that has been made can seem unstable, most of all where that element is among its competing phases.", "r²SCAN can give a metal moments that are too large, or that the real one lacks, and can choose the wrong order."], "caution": "The crystal's structure or ground state is in some doubt; see the notes after the results.", "structure": {"cell": {"a": 4.456, "b": 2.716, "c": 4.627}, "sites": [["Fe", "2e", 0.25, 0, 0.1864], ["Pt", "2f", 0.25, 0.5, 0.6902]], "relaxed_in": "r²SCAN", "starting_structure": "a calculated one from the Alexandria database"}, "values": {"anisotropy_constant_MJ_per_m3": 3.95, "anisotropy_energy_meV_per_magnetic_atom": 0.69, "easy_axis": "b", "hard_axis": "a", "direction_is_clear_of_the_k_point_error": true, "anisotropy_field_T": 6.6, "magnetic_hardness_parameter": 1.48, "bound_on_the_energy_product_kJ_per_m3": 454, "spin_magnetisation_T": 1.51, "orbital_moments_μB": {"spins along b": {"Fe": 0.077, "Pt": 0.097}, "spins along c": {"Fe": 0.091, "Pt": 0.09}}}, "measured": ["Measured on FePt (face-centered tetragonal, P4/mmm): magnetic anisotropy constant 7 MJ/m³.", "Measured on FePt (L1_0, P4/mmm): magnetic anisotropy constant 7 MJ/m³ (K1).", "Measured on FePt (L1_0, P4/mmm): magnetic anisotropy constant 7 MJ/m³ (uniaxial).", "Measured on FePt (P4/mmm): saturation magnetisation 1.43 T (298 K).", "Measured on FePt (L1_0, P4/mmm): saturation magnetisation 1.445 T (298 K)."], "ground_state": {"method": "r²SCAN", "program": "dft", "energy_above_hull_meV_per_atom": 40, "magnetic_order": "ferromagnetic"}, "notes_on_the_results": {"notes": ["Spin–orbit coupling is added to the collinear state by second variation. In r²SCAN the spin moments within atomic spheres are Fe 3.33, Pt 0.43 μB. The magnetic atoms are taken to be those of Fe.", "The easiest direction is b. Spins along c cost 0.69 meV per magnetic atom more, and along a, the hardest, 0.85. The barrier between the first two is K = 3.95 MJ/m³, to within about 0.23 from the k-points and how they are summed.", "In meV per magnetic atom, the energy along c less that along b is made of +0.62 from spin–orbit coupling in second variation with smearing, +0.04 from removing the smearing and +0.03 from the dipolar fields between the atoms (without a sample's shape). Half the change in each element's spin–orbit energy is Fe −0.10, Pt +0.60. That splits what two elements cause together equally between them, and would add up to the first part if second order were exact.", "Orbital moments are means over a site's atoms, projected on orthogonalised (Löwdin) atomic orbitals, in second variation, and positive where parallel to the atom's spin.", "The dipolar part is summed over the spin density of the run without spin–orbit coupling. It leaves out each atom's field on itself, taking an atom to be all the points that lie nearest to it.", "In its projected form, r²SCAN sees the spin density only along the direction that is being tested, so a tilt of the spins away from that direction has no exchange field.", "The finest k-mesh has 18,522 points. The directions' energies are summed on it by tetrahedra, which have no smearing but converge more slowly with the k-mesh. The density, the spin and orbital moments and the elements' shares have a Gaussian smearing of 0.1 eV. The PAW data and the cutoff, of 627 eV, are the defaults of the DFT code.", "The remaining notes are on the crystal's structure and ground state.", "The crystal lies 40 meV per atom above another structure of this formula, a measured one (COD 1540807) in space group P4/mmm."]}, "run_times": {"this_property": ["r²SCAN single point (4 atoms, 686 k-points, spin-polarised): 19 s on 4 vCPUs (Intel Xeon).", "NumPy and SciPy, dipolar sum over the spin density: 1 s on 4 vCPUs (Intel Xeon).", "r²SCAN single point with force-theorem magnetic anisotropy, continued from the converged state, 2 runs (4 atoms, 686 k-points, spin-polarised): 2.0 min (5,488-point k-mesh for the non-self-consistent bands) and 4.7 min (18,522-point k-mesh for the non-self-consistent bands) on 4 vCPUs (Intel Xeon).", "Together these used 28 vCPU-minutes."]}}